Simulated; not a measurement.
{"formula": "HfGa2", "space_group": "I4_1/amd", "property": "orbital make-up of the electronic states", "method": {"name": "r²SCAN, with Löwdin's projections of the states", "program": "our DFT code", "known_error": "In our tests on 61 crystals, our DFT code and VASP agreed within 0.05 eV on a centre and 1 point on a share nine times in ten, but another choice of orbitals often changes a share by 10 to 60% of itself, and typically moves a centre by 0.1 eV, or by 0.3 for an early metal's d and 0.7 for a metal's p."}, "notes": ["Our DFT code projects the states on free atoms' orbitals, made orthogonal by Löwdin's method, and our own script averages over energy, so counts and shares are approximate.", "A shell's centre is the mean energy of the middle 80% of its filled states, over all its element's atoms, and its marks are the means around their 10% and 90% points. Its count includes its share of the bonds, so a formally empty shell has one too.", "Energies are from the Fermi level, and states are counted down to −17 eV. A shell may have gaps between its marks, so its centre is a mean and needn't be a level. Weight in a distant band can pull a mark far out, and the centre too.", "Densities of states are of both spins, and are converged to about 5%, except beside narrow peaks and in dips. Those at the Fermi level are averaged over about 0.1 eV, so beside a steep edge they take in its tail.", "The rest of the states lies in shells that aren't named, such as most elements' outer s, or in no orbital, as between the atoms. Most metals' empty p shells aren't projected on, so their neighbours' counts and shares take in part of that weight.", "These states are calculated without spin–orbit coupling, which would split Hf 5d."], "structure": {"origin_choice": 2, "cell": {"a": 4.032, "c": 25.369}, "sites": [["Hf", "8e", 0, 0.25, 0.2997], ["Ga", "8e", 0, 0.25, 0.1242], ["Ga", "8e", 0, 0.25, 0.7865]], "relaxed_in": "r²SCAN", "starting_structure": "a measured one from the Crystallography Open Database"}, "values": {"filled_shells": {"Hf 5d": {"electrons_per_atom": 3.3, "centre_eV": -2.7, "lower_mark_eV": -6.8, "upper_mark_eV": -0.7}, "Ga 4s": {"electrons_per_atom": 1.0, "centre_eV": -6.88, "lower_mark_eV": -10.1, "upper_mark_eV": -2.9}, "Ga 4p": {"electrons_per_atom": 2.1, "centre_eV": -3.83, "lower_mark_eV": -8.6, "upper_mark_eV": -1.1}}, "states_at_the_fermi_level_per_eV_per_atom": 0.29, "mean_states_per_eV_per_atom_in_ranges_from_the_fermi_level": {"−1.5 to 0 eV": 0.38, "−0.3 to 0 eV": 0.29, "0 to 0.3 eV": 0.29, "0 to 1.5 eV": 0.4}, "shares_at_the_fermi_level_percent": {"Hf 5d": 55, "Ga 4p": 30, "Ga 4s": 11, "the rest": 4}, "states_at_the_fermi_level_per_eV_per_atom_of_its_element": {"Hf 5d": 0.49, "Ga 4s": 0.048, "Ga 4p": 0.13}}, "ground_state": {"method": "r²SCAN", "program": "our DFT code", "energy_above_hull_meV_per_atom": 0, "magnetic_order": "none"}, "notes_on_the_results": {"notes": ["Within 1.5 eV of the Fermi level the density of states, per eV and atom and averaged over about 0.1 eV, is highest (0.65) at −1.30 eV. Within 1.5 eV of the Fermi level it is lowest (0.25) at +0.30 eV."]}, "run_times": {"this_property": ["Our DFT code, r²SCAN single point with density of states (12 atoms, 9×9×9 k-mesh, 17×17×17 k-mesh for the density of states): 33 s on 16 vCPUs (AMD EPYC)."]}}